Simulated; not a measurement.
{"formula": "Ca4Al6WO16", "space_group": "I-43m", "property": "the elastic constants, and the bulk, shear and Young's moduli", "method": {"name": "small strains, starting from the crystal as relaxed in revPBE+D3", "program": "our DFT code", "run_in": "revPBE+D3", "as_run": ["Our DFT code strained the relaxed crystal, in revPBE+D3."], "in_general": "The cell is strained slightly along each independent direction, its atoms are relaxed, and the elastic constants are read from the stresses, in the ground state's own method and magnetic order. The moduli are Hill's means for a dense polycrystal at 0 K. They say how a perfect crystal gives at first, and nothing of when it yields or breaks. Our DFT code, VASP or ABINIT gives the forces and stresses, and our own scripts fit the constants to them. Outside our DFT code they also relax the atoms, and they correct VASP's stress for its cutoff."}, "notes": ["Our DFT code strained the relaxed crystal, in revPBE+D3."], "caution": "Some of these results are doubtful; see the notes after them.", "values": {"bulk_modulus_in_GPa": 80, "shear_modulus_in_GPa": 33, "Young's_modulus_in_GPa": 87}, "structure": {"cell": {"a": 9.389}, "sites": [["Ca", "8c", 0.2517, 0.2517, 0.2517], ["Al", "12d", 0.25, 0.5, 0], ["W", "2a", 0, 0, 0], ["O", "8c", 0.11, 0.11, 0.11], ["O", "24g", 0.152, 0.152, 0.5485]], "relaxed_in": "revPBE+D3", "starting_structure": "a calculated one from the Materials Project"}, "notes_on_the_results": {"notes": ["Elastic constants in GPa (atoms relaxed under strains of about 1%): C₁₁ = 104, C₁₂ = 68.7, C₄₄ = 50.5.", "A polycrystal, by Hill's mean: bulk modulus 80.3 GPa, shear modulus 33.0 GPa, Young's modulus 87.0 GPa, Poisson's ratio 0.32."], "on_the_method": {"caveats": ["D3's coefficients change steeply with this crystal's size, which may have given it a false cell, energy, modulus or magnetic order."]}}, "run_times": {"this_calculation": ["Our DFT code, revPBE+D3 relaxation in a fixed cell for the elastic constants, 2 runs (27 atoms, 4×4×4 k-mesh, 5 steps): 16 to 35 s each on 16 vCPUs.", "Our DFT code, revPBE+D3 relaxation in a fixed cell for the elastic constants (27 atoms, 4×4×4 k-mesh, 1 step): 16 s on 4 vCPUs (AMD EPYC).", "Together these used 15 vCPU-minutes."]}}